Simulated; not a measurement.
{"material": "amorphous Si₇₃H₂₇ at 2.288 g/cm³", "family": "covalent amorphous films", "design": {"base": "Si", "second": "H", "second_percent": 27, "third": null, "third_percent": 0, "fourth": null, "fourth_percent": 0, "packing": 104}, "nominal_atomic_percent": {"H": 27.0, "Si": 73.0}, "method": "One cell of this glass, which learned potentials quenched from the melt and DFT then relaxed. One cell's values scatter about the glass's. Springs hindered gas molecules from forming while it was hot, and where there is Si they also hinder any O from bonding to C or H. The density is an input. So fast a quench leaves far more dangling bonds than a real film has, and the composition may really crystallise or unmix. VASP then calculated the cells in r²SCAN+rVV10 at one k-point, without spin. A cell counts as relaxed if no force is over 0.15 eV/Å. A learned potential proposes how the ions follow a strain or a field, and directions in which it slides are pinned. That can leave one cell's modulus a fifth too high. The moduli are Voigt's averages, an upper bound. Neighbours are counted within 0.4 Å of the sum of their covalent radii but not across four-membered rings, and their means are over the atoms other than hydrogen. The mean bond length averages each kind of bond's median, and leaves out bonds to hydrogen. The formation energy is from the elements' crystals and molecules, whose runs had their own cutoff and k-meshes, with no correction. The electrons' responses are plain r²SCAN's. The spectrum is of independent electrons on a finer mesh, with the empty bands raised by HSE06's shift. The index is at 633 nm, from ε∞ in a finite field, with that spectrum's dispersion. A defect's absorption can pull a cell's index below √ε∞.", "check_against_measurements": {"summary": "Against measurements on deposited films, at their measured densities, this method's mean error, and its root-mean-square error in a change, were: Young's modulus 15% high and 31% (9 cases, and 4 with no value); index 31% high and 76% (10 cases, and 7 with no value); dielectric constant κ 4% low and 23% (13 cases, and 1 with no value). Over amorphous materials of all sorts, they were 1% high and 2% for 50 bond lengths, and 1% high and 13% for 53 coordination numbers. The index did no better than predicting no change. No formation energy or thermal conductivity was compared.", "properties": {"Young's modulus": {"bar": "missed, with an error in a change of 31%, against a bar of 22% and 143% for predicting no change", "least_change_taken_as_resolved": "37%"}, "dielectric constant κ": {"bar": "missed, with an error in a change of 23%, against a bar of 15% and 40% for predicting no change", "least_change_taken_as_resolved": "27%"}, "mean bond length": {"bar": "missed, with an error in a change of 2.7% among films, against a bar of 2% and 22% for predicting no change", "least_change_taken_as_resolved": "4%"}, "mean coordination number": {"bar": "missed, with an error in a change of 13% (15% among films), against a bar of 10% and 69% for predicting no change", "least_change_taken_as_resolved": "17%"}}, "failed": {"refractive index": "an error in a change of 76%, against a bar of 3.5% and 18% for predicting no change"}}, "atoms_in_the_cell": {"H": 34, "Si": 92}, "density_g_per_cm3": 2.288, "youngs_modulus_gpa": 88.536, "mean_coordination": 4.011, "mean_bond_length_angstrom": 2.315, "formation_energy_ev_per_atom": 0.247, "pressure_gpa": 6.375, "bulk_modulus_gpa": 74.51, "shear_modulus_gpa": 34.001, "hse06_gap_between_levels_at_gamma_ev": 0.112, "failures": ["It gave no response to a field. Its gap in r²SCAN is under 0.25 eV, which is too narrow for a finite field."], "structure_from_the_learned_potential": {"cubic_cell_side_angstrom": 12.386, "positions_angstrom": {"H": [[8.387, 1.662, 3.369], [9.26, 0.392, 7.159], [7.79, 9.679, 11.142], [10.717, 10.307, 6.554], [8.355, 11.185, 9.983], [9.539, 10.256, 8.413], [8.575, 8.62, 9.068], [0.636, 10.258, 10.198], [9.465, 7.391, 7.277], [8.051, 8.491, 0.784], [9.549, 8.182, 11.38], [11.313, 9.153, 11.868], [4.846, 2.042, 4.605], [8.495, 6.881, 3.238], [10.033, 2.375, 7.366], [0.147, 0.257, 9.586], [9.729, 4.606, 7.817], [8.157, 1.254, 8.316], [10.873, 8.393, 5.503], [8.274, 4.236, 9.777], [10.679, 10.181, 10.444], [9.14, 2.649, 0.765], [8.587, 3.591, 2.844], [7.622, 10.388, 3.018], [9.81, 7.665, 2.233], [6.212, 1.085, 4.003], [8.565, 12.145, 2.247], [7.113, 11.349, 7.178], [9.745, 0.904, 9.402], [10.406, 3.355, 9.454], [8.88, 4.495, 12.347], [7.758, 10.888, 0.772], [9.763, 10.739, 0.7], [10.103, 11.813, 11.267]], "Si": [[11.099, 8.288, 2.612], [12.127, 11.979, 8.311], [6.445, 1.205, 0.894], [8.301, 1.994, 12.112], [6.925, 5.883, 1.555], [1.84, 7.83, 8.845], [3.595, 11.551, 3.632], [6.445, 7.001, 10.757], [1.273, 10.635, 0.831], [9.56, 10.362, 5.621], [5.378, 10.442, 9.392], [11.488, 4.364, 9.598], [4.93, 6.733, 5.389], [9.203, 5.575, 0.93], [1.798, 8.279, 5.547], [1.107, 3.153, 3.414], [2.298, 8.227, 3.281], [6.975, 1.884, 3.016], [6.417, 4.161, 3.083], [1.588, 1.874, 11.225], [6.908, 4.452, 7.201], [8.125, 8.359, 11.695], [11.087, 6.244, 12.131], [2.87, 6.129, 12.193], [7.958, 8.686, 5.663], [1.952, 12.087, 5.188], [2.895, 3.185, 1.775], [2.757, 8.036, 10.872], [4.629, 2.414, 0.105], [6.106, 8.017, 6.932], [4.15, 4.53, 3.178], [11.901, 5.556, 5.871], [5.335, 10.805, 4.967], [11.947, 8.097, 8.572], [5.325, 1.165, 7.582], [0.49, 6.835, 2.894], [1.846, 10.187, 11.062], [3.364, 0.375, 8.512], [7.343, 3.277, 10.433], [3.73, 4.054, 9.037], [5.19, 3.944, 10.888], [10.872, 1.114, 4.844], [5.948, 7.925, 2.192], [6.759, 6.398, 8.512], [12.35, 11.786, 4.137], [7.018, 11.716, 10.342], [8.899, 0.191, 5.72], [12.005, 4.136, 11.865], [9.893, 11.608, 1.894], [12.005, 7.8, 6.254], [5.273, 5.749, 12.276], [3.028, 0.819, 2.032], [4.937, 8.699, 10.81], [12.163, 8.938, 0.678], [3.611, 11.513, 10.405], [0.955, 2.529, 7.2], [11.716, 1.869, 11.749], [1.89, 4.001, 12.187], [2.649, 9.365, 7.347], [10.733, 6.526, 9.831], [2.77, 6.162, 5.916], [4.853, 9.898, 7.173], [11.288, 2.576, 3.066], [1.834, 11.486, 7.39], [6.472, 11.371, 0.242], [11.298, 1.017, 1.417], [3.324, 0.608, 12.109], [2.257, 2.271, 9.075], [3.134, 9.949, 1.984], [6.959, 1.36, 9.189], [5.068, 9.503, 0.66], [9.874, 4.334, 2.826], [1.217, 5.223, 4.387], [3.998, 3.162, 5.078], [1.991, 2.03, 5.214], [8.882, 7.227, 8.641], [6.791, 9.419, 3.793], [9.886, 4.934, 5.062], [2.355, 5.713, 8.137], [0.835, 0.071, 2.096], [8.489, 6.696, 4.71], [4.915, 3.365, 7.177], [10.7, 10.276, 3.635], [0.386, 4.62, 7.742], [11.368, 1.411, 7.084], [6.63, 12.307, 6.115], [0.783, 6.864, 0.64], [6.691, 5.307, 5.08], [10.894, 10.141, 8.986], [9.056, 3.683, 6.859], [4.158, 6.885, 3.227], [9.904, 0.828, 10.867]]}}, "structure_relaxed_by_dft": {"cubic_cell_side_angstrom": 12.386, "positions_angstrom": {"H": [[8.309, 1.622, 3.509], [9.251, 0.379, 7.183], [7.921, 9.676, 11.08], [10.702, 10.292, 6.619], [8.381, 11.222, 9.999], [9.549, 10.275, 8.454], [8.578, 8.62, 9.072], [0.684, 10.316, 10.139], [9.439, 7.337, 7.26], [8.036, 8.543, 0.786], [9.569, 8.061, 11.42], [11.324, 9.123, 11.858], [4.85, 2.055, 4.606], [8.414, 6.884, 3.213], [10.045, 2.46, 7.311], [0.121, 0.308, 9.556], [9.75, 4.739, 7.828], [8.18, 1.291, 8.352], [10.834, 8.377, 5.522], [8.3, 4.292, 9.714], [10.723, 10.217, 10.506], [9.272, 2.686, 0.684], [8.558, 3.533, 2.849], [7.662, 10.392, 3.051], [9.785, 7.674, 2.23], [6.049, 0.985, 3.793], [8.549, 12.147, 2.319], [7.133, 11.352, 7.214], [9.807, 0.671, 9.382], [10.353, 3.301, 9.424], [8.789, 4.571, 12.278], [7.781, 10.881, 0.727], [9.742, 10.664, 0.777], [10.087, 11.777, 11.425]], "Si": [[11.093, 8.267, 2.611], [12.136, 11.964, 8.306], [6.558, 1.254, 0.823], [8.406, 2.043, 12.041], [6.915, 5.912, 1.599], [1.838, 7.838, 8.865], [3.589, 11.601, 3.622], [6.463, 6.988, 10.794], [1.263, 10.629, 0.828], [9.561, 10.346, 5.661], [5.414, 10.435, 9.355], [11.437, 4.306, 9.614], [4.902, 6.693, 5.395], [9.175, 5.581, 0.926], [1.755, 8.315, 5.545], [1.108, 3.153, 3.4], [2.285, 8.246, 3.289], [6.941, 1.867, 2.997], [6.411, 4.15, 3.113], [1.632, 1.834, 11.217], [6.928, 4.417, 7.245], [8.157, 8.364, 11.703], [11.083, 6.166, 12.117], [2.839, 6.124, 12.114], [7.944, 8.686, 5.677], [1.94, 12.079, 5.188], [2.936, 3.187, 1.744], [2.778, 8.102, 10.88], [4.71, 2.453, 0.079], [6.089, 7.984, 6.925], [4.144, 4.539, 3.171], [11.876, 5.582, 5.905], [5.329, 10.847, 4.969], [11.935, 8.091, 8.616], [5.341, 1.19, 7.578], [0.491, 6.823, 2.918], [1.863, 10.259, 11.047], [3.385, 0.389, 8.507], [7.389, 3.334, 10.403], [3.726, 4.083, 9.029], [5.227, 3.984, 10.856], [10.85, 1.111, 4.795], [5.938, 7.958, 2.206], [6.734, 6.387, 8.534], [12.337, 11.774, 4.14], [7.024, 11.733, 10.322], [8.912, 0.175, 5.727], [12.003, 4.071, 11.871], [9.865, 11.579, 1.942], [11.977, 7.825, 6.289], [5.242, 5.76, 12.318], [2.988, 0.847, 2.016], [4.978, 8.718, 10.802], [12.178, 8.901, 0.667], [3.668, 11.528, 10.398], [0.931, 2.541, 7.214], [11.759, 1.797, 11.731], [1.89, 3.966, 12.166], [2.639, 9.364, 7.353], [10.698, 6.486, 9.825], [2.715, 6.19, 5.927], [4.847, 9.868, 7.148], [11.283, 2.581, 3.036], [1.85, 11.497, 7.397], [6.498, 11.402, 0.216], [11.26, 0.989, 1.41], [3.406, 0.627, 12.109], [2.264, 2.282, 9.073], [3.136, 9.964, 1.987], [6.961, 1.394, 9.197], [5.077, 9.544, 0.661], [9.831, 4.3, 2.793], [1.183, 5.205, 4.422], [3.97, 3.162, 5.07], [1.961, 2.028, 5.214], [8.86, 7.221, 8.637], [6.787, 9.445, 3.81], [9.9, 4.986, 4.997], [2.316, 5.714, 8.144], [0.802, 0.059, 2.096], [8.457, 6.709, 4.689], [4.906, 3.382, 7.161], [10.705, 10.243, 3.676], [0.337, 4.622, 7.774], [11.377, 1.367, 7.032], [6.651, 12.31, 6.142], [0.773, 6.82, 0.668], [6.692, 5.283, 5.119], [10.903, 10.141, 9.041], [9.122, 3.784, 6.855], [4.153, 6.9, 3.234], [9.945, 0.742, 10.855]]}}, "run_times": ["melt and quenches on learned NEPs in LAMMPS, and an anneal on PET-MAD-S 1.6, 6 runs (125 to 126 atoms): 4,987 to 6,738 s each on 4 vCPUs (AMD EPYC).", "r²SCAN+rVV10 relaxation in VASP, 6 runs (125 to 126 atoms): 428 to 1,297 s each on 16 vCPUs (AMD EPYC, Intel Xeon).", "r²SCAN response to a field in VASP, with no result, 2 runs: 32 to 53 s each on 16 vCPUs (AMD EPYC, Intel Xeon).", "r²SCAN+rVV10 elastic constants in VASP, 6 runs (125 to 126 atoms): 590 to 1,121 s each on 16 vCPUs (AMD EPYC, Intel Xeon).", "HSE06 levels in VASP, 4 runs (125 to 126 atoms): 70 to 410 s each on 16 vCPUs (AMD EPYC).", "r²SCAN optical spectrum in VASP, 4 runs (125 to 126 atoms): 187 to 355 s each on 16 vCPUs (AMD EPYC).", "r²SCAN response to a field in VASP, 2 runs (126 atoms): 717 to 986 s each on 16 vCPUs (AMD EPYC, Intel Xeon).", "r²SCAN+rVV10 force constants in VASP, 2 runs (126 atoms): 601 to 706 s each on 16 vCPUs (AMD EPYC)."]}